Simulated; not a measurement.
{"material": "amorphous SiO₂/largely crystalline HfO₂ with an oxide layer of 50% Li and 50% Nb", "family": "dipole layers between amorphous silica and largely crystalline hafnia", "design": {"dopant": "Li", "codopant": "Nb", "share": 50}, "added_cations_1e14_per_cm2": {"Li": 3.63, "Nb": 3.63}, "method": "Learned potentials made this structure. NEP89 quenched the two films, and PET-MAD relaxed them, and then, with every mass set to 25 u, melted the middle of the stack at 5000 K, held it at 3200 K for 4.5 ps, cooled it to 1400 K in 9 ps and then to 100 K, and relaxed it. r²SCAN at 500 eV (PAW, Γ point, dipole correction) then relaxed it for up to 12 steps, towards 0.12 eV/Å. Atoms tagged 0 stayed where the potentials put them, and those tagged 2 moved as one body. The undoped stacks' and crystalline oxides' values were calculated beforehand in the DFT code, with the same PAW files. A threshold shift is the vacuum step of a blank, which is the same stack with a layer of HfO₂, less this stack's.", "check_against_measurements": "This method missed its check: for six elements, differences between mean shifts were 0.32 V off, where 0.25 was allowed and predicting no change gives 0.44. That supports a large change's direction, and not its size. The other quantities are unchecked. No measured shift was compared for Li. No measured shift was compared for Nb.", "limits": "There is no silicon channel, gate metal or fixed charge, and the layer was put at the interface by hand. The potentials have no explicit long-range electrostatics. PET-MAD's energies favour large dipoles more than r²SCAN's do, so it probably exaggerates differences between layers. The slab's free faces can set its gap. The melt's height is fixed by an assumed volume for each oxide, which the added thickness mostly repeats.", "note": "This is one small glass. Its step scatters from glass to glass by 0.6 to 1.2 V, depending on the layer, so only the mean of many is a prediction. A state's shares are as the DFT code divides it among the atoms, and another division would give other shares.", "zero_of_the_shifts": "The blank only adds HfO₂ to HfO₂, which should shift nothing, yet its vacuum step lies 0.26 ± 0.05 V from that of the stack with no layer, for an unknown cause. So the zero of these shifts is unsure by about that much, and those from the blank were mostly more negative than the measured ones.", "threshold_shift_of_all_cells_V": {"mean": -0.575, "standard_error": 0.079, "cells": 125, "mean_from_the_stack_with_no_layer": -0.315}, "r2SCAN": {"vacuum_step_hafnia_less_silica_eV": -0.991, "slab_gap_eV": 4.044, "highest_filled_state_shares": {"O": 0.96, "Si": 0.0, "Hf": 0.04, "Li": 0.0, "Nb": 0.0}, "lowest_empty_state_shares": {"O": 0.32, "Si": 0.0, "Hf": 0.1, "Li": 0.0, "Nb": 0.57}, "threshold_shift_V": 0.107, "largest_force_left_eV_per_angstrom": 0.081, "dopants": {"Li": {"effective_coordination_number": 3.06, "oxygen_bond_angstrom": 1.985, "share_of_its_oxygens_on_Si": 0.08, "share_of_its_oxygens_on_Hf": 0.75}, "Nb": {"effective_coordination_number": 4.17, "oxygen_bond_angstrom": 1.882, "share_of_its_oxygens_on_Si": 0.17, "share_of_its_oxygens_on_Hf": 0.72}}, "Si_O_Si_bridges": 45, "oxygens_on_one_Si": 6, "O_O_bonds": 0}, "structure_from_the_learned_potentials": {"cell_angstrom": [10.5, 10.5, 29.0], "elements": "O Si O O O O Si O O O Si O O Si O O Si Si Si O O Si O O O Si Si O Si O O O Si O O Si Si O O Si O Si O Si O O O O Si Si O O Si O O Si O O Si O O O O O O O Si O O O Si O O O Hf O O O O O Hf O O Hf O O Hf O O O Hf O O O Hf O O O Hf O Hf O O O O O O O O O O O Hf O O Hf Hf Hf O O Hf O O Hf Hf Hf Hf Hf Hf Hf O O O Hf Hf Hf O O O O O O Hf O O Li O Li O O O O Nb O O Nb Nb O Nb Li Li O O O", "tags": "01001000101100110111010010110011010010011000100000010010000101110110111111221222111211221221211221211122211212222211212222212122211111112111121211111111111111111111", "positions_angstrom": [[7.891, 5.193, 6.606], [9.324, 1.812, 10.661], [6.822, 0.282, 8.335], [1.609, 0.13, 8.286], [1.632, 2.351, 10.474], [0.536, 1.276, 6.164], [8.693, 3.921, 7.27], [8.406, 7.182, 8.307], [1.726, 0.792, 13.6], [0.491, 7.145, 8.199], [8.739, 4.661, 10.394], [7.801, 1.789, 10.139], [2.058, 3.404, 5.656], [9.74, 7.282, 9.246], [9.555, 6.096, 10.405], [7.04, 8.905, 10.234], [4.563, 2.6, 8.544], [2.129, 10.059, 12.599], [2.92, 6.072, 11.997], [7.2, 4.79, 10.97], [5.439, 8.671, 8.039], [9.93, 9.409, 11.475], [3.94, 5.146, 5.517], [1.858, 6.798, 5.926], [2.935, 6.869, 10.548], [4.308, 0.776, 6.216], [5.962, 5.858, 11.211], [0.846, 9.165, 12.193], [6.03, 9.64, 9.189], [7.02, 7.79, 6.133], [3.275, 9.213, 13.351], [4.094, 2.169, 10.1], [7.302, 1.797, 8.602], [9.964, 8.724, 9.981], [4.41, 7.724, 5.771], [0.564, 7.515, 6.603], [7.207, 8.552, 11.826], [9.622, 7.086, 5.975], [4.414, 2.258, 5.467], [2.691, 3.495, 10.991], [9.625, 0.535, 11.613], [1.221, 1.483, 9.088], [6.127, 2.892, 8.642], [3.434, 6.524, 6.253], [3.46, 3.069, 12.368], [3.928, 3.719, 7.59], [5.436, 10.142, 5.858], [4.317, 1.161, 7.807], [8.194, 6.815, 6.727], [3.628, 3.622, 6.001], [8.135, 2.38, 7.318], [4.576, 5.63, 12.154], [0.884, 2.815, 6.585], [3.536, 6.479, 7.863], [10.13, 1.407, 9.311], [1.424, 10.497, 6.664], [8.848, 4.271, 8.83], [2.868, 0.084, 5.928], [5.616, 8.594, 6.422], [9.482, 3.389, 11.192], [0.703, 9.109, 6.345], [6.694, 7.028, 12.022], [4.771, 0.978, 12.538], [4.911, 10.228, 10.141], [10.112, 3.799, 6.496], [3.388, 4.464, 9.824], [3.755, 6.017, 9.396], [1.507, 2.741, 8.101], [5.35, 6.172, 9.738], [8.771, 8.605, 12.236], [4.164, 0.789, 11.058], [2.681, 0.159, 11.196], [9.63, 0.679, 14.956], [1.078, 8.964, 15.089], [10.106, 0.562, 22.004], [8.359, 9.946, 21.717], [10.102, 0.447, 19.902], [6.607, 9.624, 23.528], [8.357, 7.223, 21.524], [8.354, 1.973, 21.517], [8.258, 10.209, 19.368], [2.726, 5.815, 19.835], [6.505, 0.511, 19.886], [4.856, 8.477, 23.106], [10.156, 5.31, 19.951], [3.456, 2.986, 15.331], [1.355, 8.478, 23.109], [1.355, 4.7, 21.719], [10.306, 4.106, 15.036], [4.855, 9.947, 21.714], [8.355, 3.224, 23.103], [3.013, 9.441, 19.608], [8.356, 4.698, 21.717], [2.47, 7.998, 17.446], [7.037, 7.978, 16.946], [3.107, 1.931, 23.473], [3.11, 7.183, 23.482], [3.661, 9.594, 15.794], [6.606, 5.812, 22.008], [1.823, 2.305, 18.981], [3.02, 2.769, 17.301], [8.651, 0.733, 17.765], [4.854, 4.699, 21.718], [6.602, 7.184, 23.476], [6.605, 1.932, 23.471], [1.261, 1.966, 16.432], [10.039, 3.438, 18.296], [4.852, 7.224, 21.522], [5.277, 8.179, 18.089], [4.854, 1.973, 21.517], [10.102, 1.93, 23.476], [1.355, 9.948, 21.716], [3.105, 0.562, 22.002], [1.352, 7.226, 21.527], [0.712, 6.503, 16.051], [8.269, 4.754, 19.173], [8.357, 8.476, 23.108], [1.977, 7.772, 19.482], [3.104, 9.624, 23.529], [1.352, 1.975, 21.519], [4.854, 3.224, 23.103], [10.107, 9.623, 23.532], [10.103, 7.181, 23.485], [0.176, 8.28, 16.92], [10.105, 5.814, 22.011], [2.774, 7.816, 15.047], [1.354, 3.226, 23.105], [6.608, 0.561, 22.001], [3.104, 5.814, 22.01], [0.044, 1.423, 18.186], [0.165, 7.987, 18.893], [7.088, 3.163, 18.977], [4.246, 3.685, 18.642], [1.3, 4.206, 19.502], [5.175, 9.88, 14.266], [5.443, 2.238, 19.354], [6.605, 4.372, 23.531], [6.69, 5.794, 19.827], [4.907, 7.663, 14.366], [8.856, 8.507, 16.319], [5.675, 4.139, 14.058], [10.105, 4.371, 23.533], [3.933, 9.527, 17.795], [3.104, 4.372, 23.533], [7.726, 8.454, 18.801], [4.732, 5.401, 19.26], [6.444, 9.492, 12.829], [0.691, 4.39, 13.332], [5.498, 1.305, 14.837], [0.702, 10.238, 17.227], [1.884, 4.774, 11.768], [6.482, 6.184, 16.117], [5.201, 5.896, 14.847], [6.426, 9.471, 15.847], [3.637, 5.9, 15.723], [0.822, 0.448, 15.269], [4.58, 2.615, 13.907], [8.824, 5.547, 17.402], [10.475, 4.865, 16.614], [6.171, 7.698, 19.749], [8.181, 10.436, 15.941], [4.316, 1.164, 17.966], [2.41, 6.698, 13.359], [1.76, 4.508, 17.542]]}, "structure_after_r2SCAN": {"cell_angstrom": [10.5, 10.5, 29.0], "elements": "O Si O O O O Si O O O Si O O Si O O Si Si Si O O Si O O O Si Si O Si O O O Si O O Si Si O O Si O Si O Si O O O O Si Si O O Si O O Si O O Si O O O O O O O Si O O O Si O O O Hf O O O O O Hf O O Hf O O Hf O O O Hf O O O Hf O O O Hf O Hf O O O O O O O O O O O Hf O O Hf Hf Hf O O Hf O O Hf Hf Hf Hf Hf Hf Hf O O O Hf Hf Hf O O O O O O Hf O O Li O Li O O O O Nb O O Nb Nb O Nb Li Li O O O", "tags": "01001000101100110111010010110011010010011000100000010010000101110110111111221222111211221221211221211122211212222211212222212122211111112111121211111111111111111111", "positions_angstrom": [[7.891, 5.193, 6.606], [9.323, 1.814, 10.658], [6.822, 0.282, 8.335], [1.609, 0.13, 8.286], [1.622, 2.358, 10.468], [0.536, 1.276, 6.164], [8.693, 3.921, 7.27], [8.406, 7.182, 8.307], [1.747, 0.745, 13.487], [0.491, 7.145, 8.199], [8.737, 4.663, 10.391], [7.8, 1.794, 10.136], [2.058, 3.404, 5.656], [9.74, 7.282, 9.246], [9.556, 6.099, 10.402], [7.043, 8.892, 10.218], [4.563, 2.6, 8.544], [2.131, 10.006, 12.497], [2.895, 6.081, 11.959], [7.197, 4.792, 10.962], [5.439, 8.671, 8.039], [9.909, 9.399, 11.449], [3.94, 5.146, 5.517], [1.858, 6.798, 5.926], [2.933, 6.882, 10.519], [4.308, 0.776, 6.216], [5.956, 5.856, 11.205], [0.836, 9.121, 12.124], [6.03, 9.64, 9.189], [7.02, 7.79, 6.133], [3.279, 9.153, 13.221], [4.078, 2.158, 10.074], [7.302, 1.797, 8.602], [9.927, 8.736, 9.95], [4.41, 7.724, 5.771], [0.564, 7.515, 6.603], [7.203, 8.547, 11.809], [9.622, 7.086, 5.975], [4.414, 2.258, 5.467], [2.665, 3.516, 10.969], [9.614, 0.522, 11.594], [1.221, 1.483, 9.088], [6.127, 2.892, 8.642], [3.434, 6.524, 6.253], [3.471, 3.115, 12.316], [3.928, 3.719, 7.59], [5.436, 10.142, 5.858], [4.317, 1.161, 7.807], [8.194, 6.815, 6.727], [3.628, 3.622, 6.001], [8.135, 2.38, 7.318], [4.558, 5.663, 12.155], [0.884, 2.815, 6.585], [3.536, 6.479, 7.863], [10.126, 1.411, 9.304], [1.424, 10.497, 6.664], [8.848, 4.271, 8.83], [2.868, 0.084, 5.928], [5.616, 8.594, 6.422], [9.475, 3.39, 11.183], [0.703, 9.109, 6.345], [6.692, 7.023, 12.015], [4.712, 0.969, 12.484], [4.906, 10.211, 10.132], [10.112, 3.799, 6.496], [3.396, 4.464, 9.81], [3.757, 6.019, 9.388], [1.507, 2.741, 8.101], [5.35, 6.171, 9.734], [8.764, 8.593, 12.23], [4.12, 0.774, 11.002], [2.641, 0.128, 11.085], [9.614, 0.613, 14.793], [1.041, 8.911, 14.953], [10.047, 0.498, 21.821], [8.299, 9.881, 21.534], [10.046, 0.399, 19.726], [6.547, 9.559, 23.346], [8.298, 7.158, 21.342], [8.295, 1.908, 21.335], [8.203, 10.165, 19.198], [2.676, 5.759, 19.66], [6.442, 0.457, 19.7], [4.796, 8.412, 22.923], [10.095, 5.254, 19.771], [3.44, 2.992, 15.208], [1.296, 8.414, 22.927], [1.296, 4.635, 21.537], [10.214, 4.083, 14.877], [4.796, 9.882, 21.532], [8.296, 3.159, 22.921], [2.94, 9.406, 19.456], [8.297, 4.633, 21.534], [2.447, 7.955, 17.281], [6.978, 7.937, 16.811], [3.048, 1.866, 23.29], [3.051, 7.118, 23.299], [3.578, 9.623, 15.674], [6.546, 5.747, 21.826], [1.755, 2.263, 18.826], [2.961, 2.742, 17.156], [8.607, 0.675, 17.588], [4.794, 4.634, 21.535], [6.543, 7.119, 23.294], [6.546, 1.867, 23.288], [1.221, 1.919, 16.282], [9.968, 3.383, 18.123], [4.793, 7.159, 21.339], [5.221, 8.161, 17.962], [4.794, 1.908, 21.334], [10.043, 1.865, 23.293], [1.296, 9.883, 21.534], [3.046, 0.498, 21.82], [1.293, 7.161, 21.344], [0.652, 6.451, 15.92], [8.205, 4.708, 18.996], [8.298, 8.411, 22.925], [1.929, 7.716, 19.305], [3.045, 9.56, 23.347], [1.293, 1.91, 21.337], [4.795, 3.159, 22.92], [10.048, 9.558, 23.35], [10.044, 7.116, 23.303], [0.097, 8.229, 16.75], [10.046, 5.749, 21.828], [2.76, 7.785, 14.99], [1.295, 3.161, 22.923], [6.548, 0.496, 21.819], [3.045, 5.749, 21.827], [-0.014, 1.37, 18.018], [0.122, 7.924, 18.717], [7.024, 3.113, 18.798], [4.182, 3.638, 18.504], [1.24, 4.156, 19.339], [5.127, 9.881, 14.197], [5.387, 2.192, 19.185], [6.546, 4.307, 23.348], [6.624, 5.74, 19.645], [4.867, 7.656, 14.319], [8.785, 8.451, 16.147], [5.71, 4.113, 13.959], [10.046, 4.306, 23.35], [3.89, 9.514, 17.674], [3.044, 4.307, 23.35], [7.687, 8.401, 18.651], [4.666, 5.362, 19.086], [6.425, 9.507, 12.778], [0.659, 4.62, 13.286], [5.504, 1.301, 14.768], [0.673, 10.181, 17.08], [1.852, 4.794, 11.705], [6.427, 6.131, 16.029], [5.172, 5.864, 14.732], [6.359, 9.471, 15.77], [3.603, 5.842, 15.601], [0.802, 0.397, 15.128], [4.597, 2.611, 13.827], [8.758, 5.514, 17.241], [10.398, 4.812, 16.464], [6.12, 7.646, 19.593], [8.108, 10.431, 15.773], [4.245, 1.128, 17.81], [2.331, 6.675, 13.309], [1.696, 4.465, 17.386]]}, "run_times": ["melt and quench of 2 cells with the learned potential PET-MAD, 64 runs (164 atoms): 2,127 to 5,883 s each on 4 vCPUs (AMD EPYC, Intel Xeon).", "r²SCAN relaxation, 125 runs (164 atoms): 100 to 627 s each on 16 vCPUs (AMD EPYC, Intel Xeon).", "HSE06 single point, 4 runs (164 atoms): 667 to 823 s each on 16 vCPUs (AMD EPYC, Intel Xeon)."]}